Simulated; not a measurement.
{"formula": "La2MgZrO6", "space_group": "R-3", "property": "band gap", "method": {"name": "HSE06, without phonons or spin–orbit coupling, but for the values that name the coupling", "program": "dft"}, "notes": ["Coordinates of k are in the reciprocal axes of the conventional cell."], "values": {"band_gap_eV": 6.05, "gap_type": "indirect", "valence_top_at": "Γ", "conduction_bottom_at": "zone-boundary point k = (0.5, 0, 0.5)", "least_direct_gap_eV": 6.08, "least_direct_gap_at": "Γ", "band_gap_with_spin_orbit_eV": 6.05}, "structure": {"cell": {"a": 5.752, "c": 13.805}, "sites": [["La", "6c", 0, 0, 0.2471], ["Mg", "3a", 0, 0, 0], ["Zr", "3b", 0, 0, 0.5], ["O", "18f", 0.0011, 0.4125, 0.7503]], "relaxed_in": "r²SCAN", "starting_structure": "a calculated one from the Alexandria database"}, "ground_state": {"method": "r²SCAN", "program": "dft", "energy_above_hull_meV_per_atom": 24, "band_gap_eV": 4.76, "magnetic_order": "none"}, "notes_on_the_results": {"notes": ["Spin–orbit coupling doesn't change the gap in r²SCAN on this structure, and so is taken not to change HSE06's.", "The remaining notes are on the crystal's structure and ground state.", "Another structure of this formula, one from Alexandria in space group P2_1/c, lies 20 meV per atom below the crystal."], "on_the_method": {"known_error": "In our tests on 19 crystals other than halides to which it gave over 6 eV, HSE06 missed the measured gap, mostly an edge of absorption, by 0.65 eV on average, and was usually too narrow."}}, "run_times": {"this_property": ["HSE06 single point with band energies (10 atoms, 50 k-points, bands at 3 k-points): 15 s on 16 vCPUs (AMD EPYC).", "r²SCAN+SOC single point with band energies (10 atoms, 4×4×4 k-mesh, with a search for the band edges over many further k-points): 9 s on 16 vCPUs (AMD EPYC).", "Together these used 6.4 vCPU-minutes.", "Of these, the runs added for a study of the band edges with spin–orbit coupling (methods run: r²SCAN+SOC) used 2.4 vCPU-minutes.", "A calculation may also rest on runs that weren't added for it."]}}